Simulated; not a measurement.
{"formula": "CaPtO3", "space_group": "R-3", "property": "band gap", "method": {"name": "HSE06, without phonons or spin–orbit coupling, but for the values that name the coupling", "program": "dft", "known_error": "We have no test on such crystals, and in our tests on nine compounds of Pd, Pt or Ir without moments, none an oxide, fluoride or chloride, HSE06 missed the measured gap by 0.3 eV on average, either way."}, "notes": ["If this gap lies between the filled and the empty d levels of Pt, excitations within that shell can absorb light far below it.", "HSE06's band edges were sought on its k-mesh, at points where the ground state's bands lie at or near their edges, and where its own levels pointed to a narrower gap. So a place that symmetry doesn't fix is usually taken from those bands, and is only rough.", "The change that spin–orbit coupling makes to the gap is from HSE06 made self-consistent with it.", "Coordinates of k are in the reciprocal axes of the conventional cell."], "values": {"band_gap_eV": 3.43, "gap_type": "indirect", "valence_top_at": "near k = (0.59, −0.16, 0.11)", "conduction_bottom_at": "near k = (0.72, −0.39, 0.11)", "least_direct_gap_eV": 3.46, "least_direct_gap_at": "near k = (0.22, 0.39, 0.03)", "band_gap_with_spin_orbit_eV": 3.42, "gap_type_with_spin_orbit": "indirect, but nearly direct", "least_direct_gap_with_spin_orbit_eV": 3.45}, "structure": {"cell": {"a": 5.434, "c": 14.948}, "sites": [["Ca", "6c", 0, 0, 0.1375], ["Pt", "6c", 0, 0, 0.3386], ["O", "18f", 0.0162, 0.3765, 0.9274]], "relaxed_in": "r²SCAN", "starting_structure": "a calculated one from the Open Quantum Materials Database"}, "ground_state": {"method": "r²SCAN", "program": "dft", "energy_above_hull_meV_per_atom": 76, "band_gap_eV": 2.09, "band_gap_with_spin_orbit_eV": 2.06, "magnetic_order": "none"}, "notes_on_the_results": {"notes": ["At their nearest, the two edges' k-points lie 0.27 Å⁻¹ apart.", "The remaining notes are on the crystal's structure and ground state.", "The crystal lies 76 meV per atom above another structure of this formula, a measured one (COD 9010961) in space group Cmcm."]}, "run_times": {"this_property": ["HSE06 single point with band energies, 2 runs (10 atoms): 11 s (3×3×3 k-mesh, bands at 3 k-points) and 12 s (81 k-points, bands at 5 k-points) on 16 vCPUs.", "HSE06+SOC single point with band energies (10 atoms, 3×3×3 k-mesh, bands at 3 k-points): 71 s on 16 vCPUs (Intel Xeon).", "Together these used 25 vCPU-minutes."]}}